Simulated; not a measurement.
{"formula": "CuGaTe2", "space_group": "R3m", "property": "lattice thermal conductivity", "of": {"temperature_K": 600}, "method": {"name": "the phonons' Boltzmann equation with three-phonon, four-phonon and isotope scattering but none by electrons, and wave-like tunnelling between branches, on forces from r²SCAN+rVV10", "program": "The DFT code, phono3py 4.13 and FourPhonon 1.3, with our own scripts for the force constants", "known_error": "In our tests near 300 K, some in PBEsol, crystals that were too anharmonic for this method or had imaginary modes came out at 0.3 to 4 times the measured value."}, "notes": ["The crystal is taken as perfectly ordered, and any mixing of its elements on one kind of site, as in a solid solution, would usually lower the conductivity, and greatly if their masses differ widely.", "An element's sites are numbered in the order in which the structure lists them.", "The supercells' electrons are smeared by 0.2 eV, which weakens any anomaly that comes from the Fermi surface.", "Wavevectors q are in the reciprocal axes of the conventional cell.", "The values leave out spin–orbit coupling.", "The remaining notes are on the crystal's structure and ground state.", "r²SCAN+rVV10 puts Cu's and Ag's filled d levels too high, so such a compound's gap is typically 0.6 to 1.1 eV too narrow, and can close."], "caution": "Some of these results are doubtful; see the notes after them.", "values": {"conductivity_W_per_m_K": null}, "structure": {"cell": {"a": 4.258, "c": 20.685}, "sites": [["Cu", "3a", 0, 0, 0], ["Ga", "3a", 0, 0, 0.4849], ["Te", "3a", 0, 0, 0.3617], ["Te", "3a", 0, 0, 0.8743]], "relaxed_in": "r²SCAN+rVV10", "starting_structure": "a calculated one from the Materials Project"}, "ground_state": {"method": "r²SCAN+rVV10", "program": "dft", "energy_above_hull_meV_per_atom": 61, "magnetic_order": "none"}, "notes_on_the_results": {"notes": ["The conductivity isn't settled, since in displacements as large as thermal motion's at 600 K the cubic forces are 31.9% of the harmonic ones, and we trust force constants of the lattice at rest only up to 30%. Its phonons' widths are on average 4.1% of their frequencies. The fitted force constants give no imaginary phonon.", "The solution itself came to 4.17 W/(m K), as a mean over directions. That and the figures below may be far off, and count as no values. In our tests, crystals that were too anharmonic mostly came out at 0.4 to 0.9 times their measured conductivities, but CuI at 4 times. The force constants were fitted to the forces in 150 randomly displaced supercells, without the long-range forces of Born charges, which need a gap.", "By direction, the solution came to 4.38 W/(m K) in the plane of a and b, and 3.76 along c.", "In r²SCAN+rVV10 the crystal has no gap, or one of under 0.1 eV. Heat that electrons carry, which is most of a good metal's, is left out, and so is their scattering of phonons. In our test, InAs, InSb and black phosphorus, whose calculated gaps are under 0.1 eV, came within 13% of their measured conductivities. Cu, TiC and θ-TaN came within 15% of the lattice's part in published calculations that have that scattering, but W was 4 times as high. Al was about 2 to 3.5 times as high as published even without it. TiN, HfN, TaC and NbC, which were checked for their high values, were 4 to 9 times as high as published lattice parts.", "The heat capacity is 1.52 MJ/(m³ K). In displacements as large as classical thermal motion's, the cubic forces are 32% of the harmonic ones. The strongest bonds set that figure, which says little of a loosely held atom. Over all the modes, most of which carry little heat, the phonons' widths are on average 4.1% of their frequencies, and would be 2.2% without four-phonon scattering. Four-phonon collisions make 26% of the scattering of those that carry the heat.", "Half of the heat is carried by phonons below 35 cm⁻¹, and nine tenths below 71, in a spectrum that reaches 241 and whose widest gap runs from 201 to 229. Half is carried by free paths of over 43 nm, in modes that hold 1.4% of the heat capacity. Half is carried by phonons that are faster than 1.9 km/s, and half by those that live longer than 24 ps. These medians follow whichever modes still carry the heat, so more scattering can raise them.", "By frequency, in steps of 10 cm⁻¹ from zero, the shares of the heat are 12, 13, 17, 17, 14, 9, 8, 3, 2 and 2%, with 4% above 100. By branch, counted from the lowest at each wavevector, the first 6 carry 32, 29, 18, 9, 10 and 2%, and the other 6 together 1%.", "These are the 8 modes with the largest shares of the heat on this mesh of 3,249 wavevectors, each with its number of equivalent wavevectors, its frequency, speed and lifetime, and their joint share: branch 2 at q = (1/19, 0, 0), ×6, 9 cm⁻¹, 2.0 km/s, 390 ps, 4.6%; branch 1 at q = (1/19, 0, 0), ×6, 9 cm⁻¹, 2.0 km/s, 400 ps, 4.5%; branch 3 at q = (1/19, 0, 0), ×6, 18 cm⁻¹, 3.9 km/s, 82 ps, 3.6%; branch 3 at q = (1/19, 0, 1/3), ×6, 26 cm⁻¹, 3.7 km/s, 45 ps, 1.7%; branch 1 at q = (0, 1/19, 1/3), ×6, 11 cm⁻¹, 1.5 km/s, 240 ps, 1.6%; branch 3 at q = (1/19, 1/19, 1/3), ×12, 37 cm⁻¹, 3.6 km/s, 25 ps, 1.5%; branch 3 at q = (1/19, 1/19, 0), ×6, 31 cm⁻¹, 3.6 km/s, 46 ps, 1.4%; branch 3 at q = (0, 1/19, 1/3), ×6, 28 cm⁻¹, 3.8 km/s, 35 ps, 1.4%. The modes nearest Γ also stand for the longer waves that the mesh misses, so their shares, and those of the lowest frequencies, depend on the mesh. The four-phonon rates are sampled at random, so the lifetime and share of a mode that is scattered mostly that way can be far off.", "It would be 38% higher without four-phonon scattering, 1% higher with one isotope of each element, and 2% lower by relaxation times, which treat every collision as resisting the flow. Tunnelling between modes gives 2% of it, or 0.09 W/(m K), which is left out of the shares of the heat above. Our own correction for the longest sound waves, which phono3py's mesh samples poorly, gives 10% of the conductivity. In grains of 100 nm, whose walls scatter every phonon, it is 2.61 W/(m K), or 63% as much. That includes 0.09 W/(m K) of tunnelling, which was calculated again with the walls' scattering added to the modes' widths. Of the heat in those grains, tunnelling aside, half is carried below 46 cm⁻¹ and nine tenths below 85, and the lowest three branches carry 69%. With tunnelling, the conductivity within such a grain is 2.78 W/(m K) along a, 2.78 along b and 2.28 along c.", "By the fitted force constants, the lowest optical mode at Γ is 39 cm⁻¹, moving the atoms mostly perpendicular to c, with 63% of its kinetic energy on Te (33% on Te1 and 30% on Te2), 19% on Ga and 18% on Cu; and the lowest mode of the waves that double the cell, at q = (0, 0, 3/2), is 31 cm⁻¹, moving the atoms mostly perpendicular to c, with 65% of its kinetic energy on Te (65% on Te1) and 35% on Cu. Under 40 cm⁻¹ the fit can be off by tens of cm⁻¹, and can hide a weak instability. A mode can be low because its atoms are heavy, so these shares needn't show which atom is held most loosely.", "At 600 K its phonons are strongly damped. Heat then also shifts their frequencies, which is left out, and can change the value by a third or more.", "A separate calculation of its harmonic spectrum, by frozen waves, found no imaginary mode at its own wavevectors.", "The remaining notes are on the crystal's structure and ground state.", "The crystal lies 61 meV per atom above another structure of this formula, a measured one (COD 1542204) in space group I-42d."]}, "run_times": {"this_property": ["Drawing of randomly displaced supercells: 1 s on 4 vCPUs (Intel Xeon).", "r²SCAN+rVV10 single point, 150 runs: from 9 s (16 atoms, 36 k-points) to 43 s (32 atoms, 60 k-points) on 16 vCPUs (AMD EPYC), summing to 48 min.", "r²SCAN+rVV10 single point, 4 runs (16 atoms, 3×3×3 k-mesh): 23 to 25 s each on 4 vCPUs (AMD EPYC), summing to 98 s.", "phono3py and FourPhonon, phonon Boltzmann transport with three-phonon scattering and randomly sampled four-phonon processes, after a fit of force constants to given forces (4 atoms, 3,249 three-phonon q-points): 2.1 min on 16 vCPUs (AMD EPYC).", "Together these used 13 vCPU-hours."]}}